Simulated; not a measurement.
{"series": "Core levels after adsorption of fluorinating gases on bare Cu(111)", "what_changes": "the gas", "about": "These values are gathered from the members' own records, and the series may have further members that aren't given here. A pair of members is compared in the methods that have both. The methods disagree on it if two put it in opposite orders, each by more than any stated margin, and it's otherwise too close to tell if one is within that margin. Signs are counted likewise. A percentage is null where the mean size is within the margin. Agreement between methods doesn't show that they're right.", "quantities": [{"quantity": "shift of the named atom's line from the free molecule's, in eV", "methods_and_checks": ["Plane-wave PAW DFT in VASP 6.6.1, as the difference of total energies with and without a core hole, corrected on a surface for the hole's periodic images. Each functional takes the same structure, which r²SCAN+rVV10 in our DFT code relaxed, mostly from a learned potential's proposal. Each element's binding energies are tied to one measured line, so the functionals' agreement on their size shows little, and it's their changes between members that test them. The runs have a frozen core, and on our test molecules r²SCAN's 2p shifts of Al, Si, P and S were on average 6 to 7% larger than all-electron PySCF's, by up to 0.6 eV, and some metals' were off by as large a share or more. A small shift whose initial- and final-state parts nearly cancel can be off by a larger one. A member with unlike atoms of an element gives the sort that its note names. Unless the quantity names an element, that atom can be of another element from one member to the next, as the one that binds comes first. Outside metals each face has its own zero, its vacuum level, so a change of binding energy between faces includes that of their potentials, and spectra wouldn't show it as it stands. Members can differ in their site and coverage, and their own records have the known errors."], "members": [{"member": "SF4", "note": "2p3/2 of S in SF4, bonded to 4 F, and to Cu of the surface; counted from free SF4's S bonded to 4 F; its sort is unchecked against measurements", "r²SCAN": -4.68, "RPBE": -4.71, "PBEsol": -4.45}, {"member": "IF5", "note": "3d5/2 of I in IF5, bonded to 4 F, and to Cu of the surface; counted from free IF5's I bonded to 5 F; its own record has a doubt; its sort is unchecked against measurements", "r²SCAN": -6.13, "RPBE": -6.0, "PBEsol": -5.75}], "agreement": {"margin": 0.1, "all methods": {"on_each_member's_sign": {"agree": 2, "disagree": 0}, "on_each_pair's_order": {"agree": 1, "disagree": 0}}, "RPBE against r²SCAN": {"on_each_member's_sign": {"agree": 2, "disagree": 0}, "on_each_pair's_order": {"agree": 1, "disagree": 0}, "mean_difference": 0.05, "mean_absolute_difference_as_percent_of_the_mean_size": 1.5, "mean_absolute_difference_in_changes_between_members_as_percent_of_their_mean_size": 11.0}, "PBEsol against r²SCAN": {"on_each_member's_sign": {"agree": 2, "disagree": 0}, "on_each_pair's_order": {"agree": 1, "disagree": 0}, "mean_difference": 0.305, "mean_absolute_difference_as_percent_of_the_mean_size": 5.6, "mean_absolute_difference_in_changes_between_members_as_percent_of_their_mean_size": 10.3}}}, {"quantity": "F 1s binding energy from the Fermi level, in eV", "methods_and_checks": ["Plane-wave PAW DFT in VASP 6.6.1, as the difference of total energies with and without a core hole, corrected on a surface for the hole's periodic images. Each functional takes the same structure, which r²SCAN+rVV10 in our DFT code relaxed, mostly from a learned potential's proposal. Each element's binding energies are tied to one measured line, so the functionals' agreement on their size shows little, and it's their changes between members that test them. The runs have a frozen core, and on our test molecules r²SCAN's 2p shifts of Al, Si, P and S were on average 6 to 7% larger than all-electron PySCF's, by up to 0.6 eV, and some metals' were off by as large a share or more. A small shift whose initial- and final-state parts nearly cancel can be off by a larger one. A member with unlike atoms of an element gives the sort that its note names. Unless the quantity names an element, that atom can be of another element from one member to the next, as the one that binds comes first. Outside metals each face has its own zero, its vacuum level, so a change of binding energy between faces includes that of their potentials, and spectra wouldn't show it as it stands. Members can differ in their site and coverage, and their own records have the known errors."], "members": [{"member": "SF4", "note": "1s of F in SF4, bonded to S; the mean of 2 at 685.01 and 2 at 686.51 in r²SCAN; its sort is unchecked against measurements", "r²SCAN": 685.76, "RPBE": 685.64, "PBEsol": 685.69}, {"member": "IF5", "note": "1s of F in IF5, bonded to 2 Cu of the surface; its own record has a doubt; its sort is unchecked against measurements", "r²SCAN": 683.0, "RPBE": 682.99, "PBEsol": 683.08}], "agreement": {"margin": 0.1, "all methods": {"on_each_member's_sign": {"agree": 2, "disagree": 0}, "on_each_pair's_order": {"agree": 1, "disagree": 0}}, "RPBE against r²SCAN": {"on_each_member's_sign": {"agree": 2, "disagree": 0}, "on_each_pair's_order": {"agree": 1, "disagree": 0}, "mean_difference": -0.065, "mean_absolute_difference_as_percent_of_the_mean_size": 0.0, "mean_absolute_difference_in_changes_between_members_as_percent_of_their_mean_size": 4.0}, "PBEsol against r²SCAN": {"on_each_member's_sign": {"agree": 2, "disagree": 0}, "on_each_pair's_order": {"agree": 1, "disagree": 0}, "mean_difference": 0.005, "mean_absolute_difference_as_percent_of_the_mean_size": 0.0, "mean_absolute_difference_in_changes_between_members_as_percent_of_their_mean_size": 5.4}}}, {"quantity": "shift from the substrate's own line, of a surface atom that the species has changed, in eV", "methods_and_checks": ["Plane-wave PAW DFT in VASP 6.6.1, as the difference of total energies with and without a core hole, corrected on a surface for the hole's periodic images. Each functional takes the same structure, which r²SCAN+rVV10 in our DFT code relaxed, mostly from a learned potential's proposal. Each element's binding energies are tied to one measured line, so the functionals' agreement on their size shows little, and it's their changes between members that test them. The runs have a frozen core, and on our test molecules r²SCAN's 2p shifts of Al, Si, P and S were on average 6 to 7% larger than all-electron PySCF's, by up to 0.6 eV, and some metals' were off by as large a share or more. A small shift whose initial- and final-state parts nearly cancel can be off by a larger one. A member with unlike atoms of an element gives the sort that its note names. Unless the quantity names an element, that atom can be of another element from one member to the next, as the one that binds comes first. Outside metals each face has its own zero, its vacuum level, so a change of binding energy between faces includes that of their potentials, and spectra wouldn't show it as it stands. Members can differ in their site and coverage, and their own records have the known errors."], "members": [{"member": "SF4", "note": "2p3/2 of surface Cu bonded to 9 Cu, and to S of the species; its sort is unchecked against measurements", "r²SCAN": 0.21, "RPBE": 0.2, "PBEsol": 0.2}, {"member": "IF5", "note": "2p3/2 of surface Cu bonded to 9 Cu, and to F of the species; its own record has a doubt; its sort is unchecked against measurements", "r²SCAN": -0.4, "RPBE": -0.41, "PBEsol": -0.42}], "agreement": {"margin": 0.1, "all methods": {"on_each_member's_sign": {"agree": 2, "disagree": 0}, "on_each_pair's_order": {"agree": 1, "disagree": 0}}, "RPBE against r²SCAN": {"on_each_member's_sign": {"agree": 2, "disagree": 0}, "on_each_pair's_order": {"agree": 1, "disagree": 0}, "mean_difference": -0.01, "mean_absolute_difference_as_percent_of_the_mean_size": 3.3, "mean_absolute_difference_in_changes_between_members_as_percent_of_their_mean_size": 0.0}, "PBEsol against r²SCAN": {"on_each_member's_sign": {"agree": 2, "disagree": 0}, "on_each_pair's_order": {"agree": 1, "disagree": 0}, "mean_difference": -0.015, "mean_absolute_difference_as_percent_of_the_mean_size": 4.9, "mean_absolute_difference_in_changes_between_members_as_percent_of_their_mean_size": 1.6}}}]}